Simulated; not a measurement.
{"formula": "La4CoO8", "space_group": "Cmmm", "property": "Bader charges", "method": {"name": "r²SCAN+U (U = 2.3 eV on Co), with Bader's analysis of the density", "program": "our DFT code", "known_error": "In our tests on over 100 crystals, our DFT code's and VASP's mean charges of an element differed by 0.01 e in the median, and by about 0.3 e at most, in perchlorates, where our DFT code's match a calculation with all the electrons."}, "notes": ["Sites are numbered by element in the order of the structure's list, and are given only where an element's atoms differ by 0.05 e or more.", "A Bader charge is not an oxidation state: in a salt it's usually smaller, and in an alloy it also counts how the atoms share the space.", "Our own script averages the atoms' charges, and gives any maximum of the density on a bond between two like atoms of a non-metal or metalloid to those atoms.", "The remaining notes are on the crystal's structure and ground state.", "In our tests on oxides, the gap in r²SCAN with a U missed measured ones by 0.5 eV on average, and was about as often too wide as too narrow.", "r²SCAN+U can choose the wrong magnetic order, or give one to a crystal that really has none."], "caution": "The crystal's structure or ground state is in some doubt; see the notes after the results.", "structure": {"cell": {"a": 5.286, "b": 12.746, "c": 5.322}, "sites": [["La", "4i", 0, 0.3662, 0], ["La", "4j", 0, 0.1344, 0.5], ["Co", "2a", 0, 0, 0], ["O", "4i", 0, 0.1601, 0], ["O", "4j", 0, 0.3123, 0.5], ["O", "8o", 0.247, 0, 0.2375]], "relaxed_in": "r²SCAN+U (U = 2.3 eV on Co)", "starting_structure": "a calculated one from the Materials Project"}, "values": {"mean_charges_e": {"La": 2.12, "Co": 1.57, "O": -1.25}, "charges_of_unlike_sites_e": {"O1": -1.3, "O2": -1.37, "O3": -1.17}, "mean_basin_volumes_Å3": {"La": 17.7, "Co": 6.5, "O": 12.8}}, "ground_state": {"method": "r²SCAN+U", "program": "our DFT code", "energy_above_hull_meV_per_atom": 66, "magnetic_order": "ferromagnetic", "kind_of_order_is_decided_in_this_method": false}, "notes_on_the_results": {"notes": ["The remaining notes are on the crystal's structure and ground state.", "The magnetic order is undecided, since the lowest states are too close to rank with confidence."]}, "run_times": {"this_property": ["Our DFT code, r²SCAN+U single point with Bader charges (13 atoms, 240 k-points, spin-polarised): 23 s on 16 vCPUs (AMD EPYC)."]}}